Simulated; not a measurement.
{"formula": "YCu4P2", "space_group": "P4_2/mnm", "property": "relaxed structure and formation energy", "method": {"name": "r²SCAN", "program": "dft", "known_error": "On compounds other than oxides and halides in our tests, it missed measured formation enthalpies by 0.06 eV per atom and volumes by 1.6% on average. Its competing phases and elements may have used any of our builds. Put on one zero, their energies agreed within 0.13 meV per atom in nine of ten, but about one magnetic run in fifty ended in another state."}, "notes": ["A learned potential took the relaxation's first steps, and DFT finished it. No distortion of lower symmetry was looked for, except any that an order of spins or orbitals brings, so the crystal may be unstable against one.", "The hull is built from a list of measured and predicted phases of these elements, in the same method. Most of those were relaxed by a learned potential and then loosely by DFT, which in a few left the potential's cell as it was.", "In our tests the cohesive energies of 22 transition metals missed by 0.4 eV per atom on average, and a compound carries its elements' errors in proportion.", "The states at the Fermi level are averaged over about 0.1 eV.", "The formation energy is relative to hcp Y (ferromagnetic in r²SCAN, unlike the real metal; the moments lower that metal by about 40 meV per Y atom), fcc Cu and black P (measured enthalpies usually start from red P or else from white P, which lies higher).", "Our list of phases has no other structure of this formula, so none was compared."], "structure": {"cell": {"a": 7.209, "c": 3.779}, "sites": [["Y", "2a", 0, 0, 0], ["Cu", "8i", 0.164, 0.5839, 0], ["P", "4f", 0.2869, 0.2869, 0]], "relaxed_in": "r²SCAN", "before_relaxation": {"source": "a calculated one from the Alexandria database", "space_group": "P4_2/mnm", "cell": {"a": 7.265, "c": 3.793}, "sites": [["Y", "2a", 0, 0, 0], ["Cu", "8i", 0.1649, 0.5841, 0], ["P", "4f", 0.2868, 0.2868, 0]]}}, "values": {"formation_energy_eV_per_atom": -0.605, "energy_above_hull_meV_per_atom": 0, "cohesive_energy_eV_per_atom": 4.39, "band_gap_eV": 0.0, "states_at_fermi_level_per_eV_per_atom": 0.23, "unenhanced_sommerfeld_coefficient_mJ_per_K2_per_mol_of_atoms": 0.55, "density_g_per_cm3": 6.85, "volume_Å3_per_atom": 14.03, "magnetic_order": "none", "dimensions_of_bonding": 3, "is_polar": false, "nearest_neighbours_Å": {"Cu–P": 2.32, "Y–P": 2.88}, "neighbours": {"Y": "6 P (4 at 2.88 and 2 at 2.93 Å) and 12 Cu (8 at 3.13 and 4 at 3.22 Å) [YP₆ octahedron, angles 82 to 98°]", "Cu": "3 P (1 at 2.32 and 2 at 2.42 Å), 6 Cu (1 at 2.57 and 5 at 2.66 Å) and 3 Y (2 at 3.13 and 1 at 3.22 Å)", "P": "6 Cu (2 at 2.32 and 4 at 2.42 Å) and 3 Y (2 at 2.88 and 1 at 2.93 Å)"}, "shortest_distances_of_other_pairs_Å": {"Y–Y": 3.78}, "lowest_mixture_of_other_formulas": [{"formula": "Y2Cu3P3", "space_group": "Pnma", "share_of_atoms": 0.571, "formation_energy_eV_per_atom": -1.001, "structure_is_by_analogy": true}, {"formula": "Cu2P", "space_group": "Fm-3m", "share_of_atoms": 0.214, "formation_energy_eV_per_atom": -0.123, "structure_is_from": "Alexandria"}, {"formula": "Cu", "share_of_atoms": 0.214}], "energy_above_that_mixture_meV_per_atom": -7}, "notes_on_the_results": {"notes": ["Through its 6 P, Y shares edges with 2 Y and 12 Cu, and corners with 8 Y (Y–P–Y 139°) and 12 Cu. Through its 3 P, Cu shares edges with 3 Y and 1 Cu, and corners with 3 Y and 13 Cu (Cu–P–Cu 68 to 142°).", "The relaxed crystal is itself among the listed phases, one from Alexandria.", "No lower state came from starting with parallel spins."]}, "run_times": {"relaxation_and_ground_state": ["The learned potential PET-MAD, first guess at the structure, which DFT may not use (14 atoms): 9 s on 4 vCPUs (AMD EPYC).", "r²SCAN single point, 5 runs (14 atoms): from 10 s (160 k-points, spin-polarised, light settings) to 26 s (48 k-points, spin-polarised) on 4 vCPUs, summing to 1.7 min.", "r²SCAN relaxation (14 atoms, 192 k-points, 5 steps): 22 s on 4 vCPUs (Intel Xeon Platinum 8375C).", "r²SCAN single point with band energies (14 atoms, 216 k-points, bands at 138 k-points): 40 s on 4 vCPUs (Intel Xeon 6975P-C).", "Together these used 11 vCPU-minutes."]}}